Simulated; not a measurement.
{"formula": "BaCo2N2", "space_group": "I4/mcm", "property": "optical response and colour of a metal", "method": {"name": "r²SCAN", "program": "dft", "known_error": "In our tests on 21 metals, its reflectance near 633 nm missed the measured one by 4 percentage points in the median, but by 19 to 28 in copper, TiN and AuAl₂, and in an earlier test by 38 in VN."}, "notes": ["The spectrum is that of independent particles, without local fields or spin–orbit coupling. The free electrons' damping isn't calculated, but taken as 0.1 eV. The transitions between bands are smeared by 0.1 eV, and their lifetimes, which would smooth peaks and dips, are left out.", "A reflectance is a flat surface's at normal incidence, and the colour is that of its mirror reflection in daylight. They and ε are means over polarisations. The film is free-standing and has that mean ε, and the sunlight is AM1.5G. The sphere is far smaller than the wavelength, and a value for a range is a mean over photon energy. The dip is the lowest clear local minimum from 390 to 750 nm, and its place is only rough.", "These are the figures of the magnetic order that is given, and can change much with that order. The plasma energy and colour can be far off if the moments are false. Its magnetic order, with its orbitals, has less symmetry than the structure, and so adds to any difference between polarisations. Domains, or warmth, would average that part out.", "The lowest plasmon is taken as the first energy at which ε₁ rises through zero with an ε₂ under 2, or under 5 if that zero is sharp. The strongest peak of energy loss can lie far higher. Over 8 eV ε₁ often grazes zero, so the plasmon can be many eV wide, and another zero could have counted. Its energy hasn't been tested against measurement.", "The remaining notes are on the crystal's structure and ground state.", "r²SCAN puts the magnetic metals Cr, Fe and Co too low in energy beside many of their compounds, so this crystal's energy above the hull may be too high."], "caution": "The crystal's structure or ground state is in some doubt; see the notes after the results.", "structure": {"cell": {"a": 6.039, "c": 9.005}, "sites": [["Ba", "4a", 0, 0, 0.25], ["Co", "8h", 0.132, 0.632, 0], ["N", "8h", 0.3361, 0.8361, 0]], "relaxed_in": "r²SCAN", "starting_structure": "a calculated one from the Materials Project"}, "values": {"unscreened_plasma_energy_of_free_electrons_eV": 1.96, "polarisation_of_plasmon_and_onset": "across c", "lowest_plasmon_eV": 11.15, "interband_onset_eV": null, "reflectance_percent": {"450 nm": 41, "550 nm": 43, "633 nm": 44, "650 nm": 43}, "permittivity_at_633_nm": {"ε1": 2.1, "ε2": 15}, "dip_in_reflectance": {"wavelength_nm": 460, "reflectance_percent": 41}, "interband_ε2": {"0.5 eV": 3.4, "0.75 eV": 17, "1 eV": 22, "1.25 eV": 23, "1.5 eV": 20, "2 eV": 15, "3 eV": 9.0, "5 eV": 4.0}, "colour_CIELAB": {"L*": 72, "a*": 0, "b*": 1, "C*": 1}, "sunlight_absorbed_by_an_opaque_piece_percent": 56, "daylight_through_a_10_nm_film_percent": 35, "width_of_hyperbolic_range_eV": null, "absorption_of_a_small_sphere_in_water_um2_per_um3": {"400 to 700 nm": 13, "700 to 1350 nm": 4.0}, "mean_interband_ε2_from_800_to_2500_nm": 19}, "ground_state": {"method": "r²SCAN", "program": "dft", "energy_above_hull_meV_per_atom": 36, "magnetic_order": "antiferromagnetic", "kind_of_order_is_decided_in_this_method": false}, "notes_on_the_results": {"notes": ["The free electrons' plasma energy is 1.96 eV (2.4 across c and 0.7 along c). The plasmon is given for light polarised across c, where the crystal conducts best. That polarisation's ε₁ first rises through zero at 0.49 eV, but with an ε₂ of 9.1 that is too damped to count as a plasmon. The lowest zero that is sharp, or has little loss, is the plasmon at 11.15 eV.", "Up to 8 eV, the mean ε₂ of the transitions between bands has a local peak of 25 at 1.2 eV. For light polarised across c, the ε₂ of the transitions between bands is already over 1 at 0.3 eV, the lowest energy that is looked at, so no onset is given. A clear window, in which it stays under 1 just above the plasmon, is looked for only where the plasmon lies under 5 eV.", "At 633 nm, by axis, ε is −0.06 + 21i across c and 6.5 + 3.0i along c. Depending on the polarisation, the reflectance runs from 22 to 56%, a contrast of 34 points.", "Between 0.5 and 5 eV, a small sphere of it in water absorbs with its most prominent peak at 3.80 eV, where its cross-section for each volume is 69 μm² per μm³ and ε is −2.6 + 3.7i for the polarisation that absorbs most. The sphere's plasmon needs ε₁ near −3.5 and a small ε₂.", "From 3.19 eV to 3.37 eV the crystal is hyperbolic: ε₁ is negative for one polarisation and positive for another, and in both larger in size than ε₂. The loss matters least at 3.28 eV, where ε is −6.4 + 6.4i across c and 8.3 + 3.5i along c. Its lower end is set by the negative ε₁, and just beyond it ε is −7.6 + 7.8i across c. Its upper end is set by the negative ε₁, and just beyond it ε is −5.2 + 5.2i across c.", "The order of its spins splits polarisations that the structure makes alike, so its contrast between polarisations and any hyperbolic range may owe something to that order, and aren't given as values.", "The remaining notes are on the crystal's structure and ground state.", "The magnetic order is undecided, since the lowest states are too close to rank with confidence. DFT often gives a metal weak moments that the real one lacks, so this one's may not be real.", "In its magnetic order, a distortion strains the crystal by up to 0.6% and shifts atoms by up to 0.04 Å, which is averaged out in the structure that is given.", "Without a U, r²SCAN may turn an insulating nitride with moments into a metal: in our tests HSE06 opened a gap of over 0.3 eV in 12 of 40 such metals."]}, "run_times": {"this_property": ["r²SCAN single point with independent-particle optics (10 atoms, 8×8×8 k-mesh, 80 empty bands, k·p interpolation between the k-points, spin-polarised): 61 min on 16 vCPUs (AMD EPYC)."]}}